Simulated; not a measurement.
{"formula": "Zr3PdSb7", "space_group": "Pnma", "property": "Bader charges", "method": {"name": "r²SCAN, with Bader's analysis of the density", "program": "our DFT code", "known_error": "In our tests on over 100 crystals, our DFT code's and VASP's mean charges of an element differed by 0.01 e in the median, and by about 0.3 e at most, in perchlorates, where our DFT code's match a calculation with all the electrons."}, "notes": ["Sites are numbered by element in the order of the structure's list, and are given only where an element's atoms differ by 0.05 e or more.", "A Bader charge is not an oxidation state: in a salt it's usually smaller, and in an alloy it also counts how the atoms share the space.", "Our own script averages the atoms' charges, and gives any maximum of the density on a bond between two like atoms of a non-metal or metalloid to those atoms.", "Electrons between the atoms, as in an electride, count as an atom's unless the density has a maximum there.", "The values leave out spin–orbit coupling."], "values": {"mean_charges_e": {"Zr": 1.46, "Pd": -0.57, "Sb": -0.54}, "charges_of_unlike_sites_e": {"Sb1": -0.29, "Sb2": -0.68, "Sb3": -0.66, "Sb4": -0.62, "Sb5": -0.9, "Sb6": -0.31, "Sb7": -0.32}, "mean_basin_volumes_Å3": {"Zr": 15.6, "Pd": 19.6, "Sb": 27.4}}, "structure": {"cell": {"a": 17.752, "b": 3.979, "c": 14.634}, "sites": [["Zr", "4c", 0.1077, 0.25, 0.0873], ["Zr", "4c", 0.1303, 0.25, 0.5316], ["Zr", "4c", 0.1524, 0.25, 0.8105], ["Pd", "4c", 0.0643, 0.25, 0.3101], ["Sb", "4c", 0.2157, 0.25, 0.319], ["Sb", "4c", 0.2522, 0.25, 0.9798], ["Sb", "4c", 0.2724, 0.25, 0.6475], ["Sb", "4c", 0.4075, 0.25, 0.1763], ["Sb", "4c", 0.4284, 0.25, 0.4393], ["Sb", "4c", 0.4639, 0.25, 0.9289], ["Sb", "4c", 0.4802, 0.25, 0.6953]], "relaxed_in": "r²SCAN", "starting_structure": "a calculated one from the Materials Project"}, "ground_state": {"method": "r²SCAN", "program": "our DFT code", "energy_above_hull_meV_per_atom": 2, "magnetic_order": "none"}, "run_times": {"this_property": ["Our DFT code, r²SCAN single point with Bader charges (44 atoms, 108 k-points): 83 s on 16 vCPUs (AMD EPYC)."]}}